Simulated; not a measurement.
{"formula": "Au3SnP7", "space_group": "P2_1/m", "property": "refractive index and optical absorption", "method": {"name": "r²SCAN by independent particles, moved to HSE06's gap, without excitons, local fields, phonons or spin–orbit coupling", "program": "dft", "known_error": "In our tests on 54 crystals with direct gaps over 1.2 eV, it missed the refractive index measured below the gap by 3% on average, while Abbe numbers were about a quarter too high, and absorption near the edge was often only half the measured."}, "notes": ["If p, d or f levels of Au form a band edge, spin–orbit coupling mixes them, which can brighten a weak or forbidden transition, though not one that parity forbids, and can shrink the spread between polarisations.", "Coordinates of k are in the reciprocal axes of the conventional cell."], "caution": "The crystal's structure or ground state is in some doubt; see the notes after the results.", "structure": {"cell": {"a": 6.331, "b": 11.06, "c": 6.449, "beta": 108.72}, "sites": [["Au", "2e", 0.0715, 0.25, 0.3157], ["Au", "4f", 0.3146, 0.6, 0.6881], ["Sn", "2e", 0.69, 0.25, 0.9585], ["P", "2e", 0.2635, 0.25, 0.7146], ["P", "4f", 0.1653, 0.0788, 0.8337], ["P", "4f", 0.2004, 0.5882, 0.2908], ["P", "4f", 0.2812, 0.0917, 0.195]], "relaxed_in": "r²SCAN", "starting_structure": "a calculated one from the Materials Project"}, "values": {"refractive_index_at_long_wavelengths": 4.18, "electronic_permittivity": 17.5, "refractive_index_at_589_nm": 4.89, "refractive_index_at_589_nm_by_polarisation": {"at 12° from a": 4.39, "along b": 5.24, "at 31° from c": 5.09}, "birefringence_at_long_wavelengths": 0.276, "birefringence_at_589_nm": 0.844, "abbe_number": null, "onset_of_direct_absorption_at_1_per_μm_eV": 1.06, "onset_above_band_gap_eV": 0.59, "onset_of_direct_absorption_at_10_per_μm_eV": 1.65, "direct_absorption_at_589_nm_per_μm": 39, "efficiency_of_an_ideal_solar_cell_0.5_μm_thick_by_direct_absorption_percent": 9.1}, "ground_state": {"method": "r²SCAN", "program": "dft", "energy_above_hull_meV_per_atom": 0, "magnetic_order": "none"}, "notes_on_the_results": {"notes": ["Every transition is moved up by 0.36 eV, which makes the least direct gap 0.77 eV, as in HSE06. The band gap in HSE06 is 0.47 eV, and without phonons nothing is absorbed between the two.", "The transition across r²SCAN's least direct gap, at a point near k = (0.29, 0, 0.37), is weak: its Kane energy 2|p|²/m is 0.09 eV, as a mean over polarisations. The first transition at that point whose mean Kane energy is 1 eV or more lies 1.30 eV higher.", "Some polarisation reaches 1 per μm at 0.89 eV, and at 1.30 eV all of them do, a spread of 0.41 eV. The first polarisation lies along b and the last at 29° from a, 90° apart.", "Up to 8 eV, the mean ε₂, smoothed, has a peak of 21 at 3.2 eV.", "Light of 589 nm lies above the direct gap, so the index there is the real part of a complex one, which we haven't tested and which can change fast with the wavelength. The mean index doesn't rise from 656 nm to 486, where it is 5.10 and 4.55, so it has no Abbe number.", "Sunlight (AM1.5G) offers 66.8 mA/cm² above the band gap of 0.47 eV, of which a film 500 nm thick on a mirror, with no reflection at its front, absorbs 47.6 by direct transitions. With only the radiative loss of a perfect absorber with that gap, a film's efficiency would be 9.1%. With so indirect a gap a real film also absorbs with a phonon's help, as silicon does, and could be far more efficient.", "The onsets share the error of HSE06's gap. In our tests on 27 semiconductors to which it gave under 1 eV, HSE06 missed the measured gap by 0.2 eV on average.", "The remaining notes are on the crystal's structure and ground state.", "In r²SCAN, a gap as narrow as this crystal's is often half the real one, or less."]}, "run_times": {"this_property": ["HSE06 single point with band energies, 3 runs (22 atoms, 40 k-points): from 41 s (bands at 4 k-points) to 44 s (bands at 9 k-points) on 32 vCPUs (AMD EPYC), summing to 2.1 min.", "r²SCAN single point with independent-particle optics, 2 runs (22 atoms, 90 k-points): 20 s (1 k-point for the optics, 27 empty bands) and 9.9 min (83 empty bands) on 16 vCPUs (AMD EPYC).", "Together these used 3.9 vCPU-hours."]}}